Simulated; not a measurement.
{"formula": "MgSnN", "space_group": "C2/m", "property": "electric field gradients and quadrupole couplings", "method": {"name": "r²SCAN+rVV10", "program": "dft", "known_error": "In our tests on 74 crystals, 83 quadrupole couplings of various elements lay typically 10% from the measured ones, and within 25% four times in five, though small ones can be far off."}, "notes": ["The gradients are for atoms at rest. Vzz is the tensor's principal value of largest size. A coupling is the size of eQVzz/h, for the isotope's tabulated quadrupole moment Q (Stone, IAEA, INDC(NDS)-0833, 2021).", "Spin–orbit coupling is left out, which can move the gradients at and beside Sn. In our tests it moved some heavy elements' by next to nothing, and Bi's in Bi₂Se₃ by over half."], "caution": "Some of these results are doubtful; see the notes after them.", "values": {"sites": {"Mg": {"Vzz_1e21_V_per_m2": 2.69, "asymmetry": 0.01, "isotope": "25Mg", "quadrupole_coupling_size_MHz": 13.0, "highest_NQR_line_MHz": 3.89}, "Sn": {"Vzz_1e21_V_per_m2": -21.9, "asymmetry": 0.0}, "N": {"Vzz_1e21_V_per_m2": 3.11, "asymmetry": 0.0, "Vzz_axis": "along its bonds to Mg and Sn", "isotope": "14N", "quadrupole_coupling_size_MHz": 1.54, "highest_NQR_line_MHz": 1.15}}}, "structure": {"cell": {"a": 6.075, "b": 3.513, "c": 10.312, "beta": 101.87}, "sites": [["Mg", "4i", 0.1343, 0, 0.4069], ["Sn", "4i", 0.2829, 0, 0.8326], ["N", "4i", 0.2105, 0, 0.6252]], "relaxed_in": "r²SCAN+rVV10", "starting_structure": "a calculated one from the Alexandria database"}, "ground_state": {"method": "r²SCAN+rVV10", "program": "dft", "energy_above_hull_meV_per_atom": 129, "magnetic_order": "none"}, "notes_on_the_results": {"notes": ["By Löwdin's projections, N's p orbital along the axis of Vzz holds 1.46 electrons, and the two across it 1.68 each on average. These counts move charge from anions to cations, so they compare only between sites with like neighbours, and to about 0.03 electron. In our tests such counts followed large changes of a gradient, but not always those of about 10%.", "At Mg and Sn, a coarser mesh of k-points may change the gradient by up to a quarter, or by 0.04 × 10²¹ V/m² where it is small.", "The remaining notes are on the crystal's structure and ground state.", "The crystal's structure is within 0.1 Å of space group R-3m."]}, "run_times": {"this_property": ["r²SCAN+rVV10 single point with electric field gradients, 2 runs (6 atoms): 7 s (1,805 k-points) and 25 s (3,703 k-points) on 16 vCPUs.", "r²SCAN+rVV10 single point (6 atoms, 784 k-points): 12 s on 16 vCPUs (Intel Xeon).", "Together these used 12 vCPU-minutes."]}}